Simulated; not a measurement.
{"formula": "Ba2MgF6", "space_group": "P-3m1", "property": "lattice thermal conductivity", "of": {"temperature_K": 300}, "method": {"name": "the phonons' Boltzmann equation with three-phonon, four-phonon and isotope scattering, and wave-like tunnelling between branches, on forces from r²SCAN", "program": "The DFT code, phono3py 4.13 and FourPhonon 1.3, with our own scripts for the force constants", "known_error": "In our test of r²SCAN near 300 K on 7 crystals with such strongly damped phonons, it was typically a factor of 1.4 from the measured value, and mostly too low."}, "notes": ["The crystal is taken as perfectly ordered, and any mixing of its elements on one kind of site, as in a solid solution, would usually lower the conductivity, and greatly if their masses differ widely.", "The conductivity is a mean over directions, for the perfect lattice as it is at 0 K, whether or not that survives to this temperature.", "The force constants were fitted to the forces in 100 randomly displaced supercells, with Born charges found by perturbation theory with r²SCAN.", "The strongest bonds set the cubic forces' share, which says little of a loosely held atom.", "The carriers' medians are weighted by the heat that each mode carries, and that of the free path needn't be the product of the other two. These medians follow whichever modes still carry the heat, so more scattering can raise them.", "Branches are counted from the lowest at each wavevector.", "The phonons' mesh has 1,053 wavevectors, and a listed mode's share of the heat is that of all its equivalent wavevectors together. The modes nearest Γ also stand for the longer waves that the mesh misses, so their shares, and those of the lowest frequencies, depend on the mesh. The four-phonon rates are sampled at random, so the lifetime and share of a mode that is scattered mostly that way can be far off.", "Tunnelling between branches is in the conductivity, and is left out of the shares of the heat and of the medians.", "Wavevectors q are in the reciprocal axes of the conventional cell.", "The remaining notes are on the crystal's structure and ground state.", "The gap of a halide in r²SCAN is typically 25 to 35% too narrow, by our tests."], "caution": "Some of these results are doubtful; see the notes after them.", "structure": {"cell": {"a": 5.747, "c": 4.491}, "sites": [["Ba", "2d", "1/3", "2/3", 0.2716], ["Mg", "1a", 0, 0, 0], ["F", "6i", 0.1696, 0.8304, 0.7684]], "relaxed_in": "r²SCAN", "starting_structure": "a calculated one from the Open Quantum Materials Database"}, "values": {"conductivity_W_per_m_K": 2.2, "conductivity_by_axis_W_per_m_K": {"a": 2.1, "b": 2.1, "c": 2.4}, "isotopically_pure_conductivity_W_per_m_K": 2.2, "conductivity_in_100_nm_grains_W_per_m_K": 1.9, "conductivity_by_axis_within_one_100_nm_grain_W_per_m_K": {"a": 1.9, "b": 1.9, "c": 2.1}, "frequency_below_which_heat_is_carried_in_100_nm_grains_cm-1": {"50%": 86, "90%": 317}, "percent_of_heat_by_the_lowest_three_branches_in_100_nm_grains": 49, "lattice_thermal_diffusivity_mm2_per_s": 0.85, "isochoric_heat_capacity_MJ_per_m3_K": 2.57, "heat_carriers": {"median_free_path_nm": 5.0, "median_speed_km_per_s": 2.2, "median_lifetime_ps": 2.1, "percent_of_heat_capacity_that_carries_half_the_heat": 2.3}, "frequency_below_which_heat_is_carried_cm-1": {"50%": 70, "90%": 303}, "percent_of_heat_by_frequency_cm-1": {"0 to 50": 38, "50 to 100": 23, "100 to 150": 12, "150 to 200": 6, "200 to 250": 7, "250 to 300": 5, "300 to 350": 5, "over 350": 5}, "percent_of_heat_by_branch": {"1": 17, "2": 20, "3": 18, "4": 5, "5": 2, "6": 4, "7 to 27": 34}, "modes_that_carry_the_most_heat": [{"branch": 3, "at": "q = (1/9, 0, 0)", "equivalent_wavevectors": 6, "frequency_cm-1": 37, "speed_km_per_s": 4.8, "lifetime_ps": 9.2, "percent_of_heat": 4.2}, {"branch": 1, "at": "q = (1/9, 0, 0)", "equivalent_wavevectors": 6, "frequency_cm-1": 20, "speed_km_per_s": 2.8, "lifetime_ps": 23, "percent_of_heat": 3.4}, {"branch": 3, "at": "q = (0, 0, 1/13)", "equivalent_wavevectors": 2, "frequency_cm-1": 28, "speed_km_per_s": 4.8, "lifetime_ps": 28, "percent_of_heat": 3.2}, {"branch": 3, "at": "q = (1/9, 0, 1/13)", "equivalent_wavevectors": 6, "frequency_cm-1": 44, "speed_km_per_s": 4.5, "lifetime_ps": 7.9, "percent_of_heat": 2.6}, {"branch": 3, "at": "q = (0, 1/9, 1/13)", "equivalent_wavevectors": 6, "frequency_cm-1": 48, "speed_km_per_s": 4.9, "lifetime_ps": 6.8, "percent_of_heat": 2.5}, {"branch": 2, "at": "q = (1/9, 0, 0)", "equivalent_wavevectors": 6, "frequency_cm-1": 21, "speed_km_per_s": 2.8, "lifetime_ps": 16, "percent_of_heat": 2.4}, {"branch": 2, "at": "q = (1/9, 0, 1/13)", "equivalent_wavevectors": 6, "frequency_cm-1": 28, "speed_km_per_s": 2.9, "lifetime_ps": 11, "percent_of_heat": 1.5}, {"branch": 1, "at": "q = (0, 0, 1/13)", "equivalent_wavevectors": 2, "frequency_cm-1": 16, "speed_km_per_s": 2.7, "lifetime_ps": 36, "percent_of_heat": 1.3}], "heat_capacity_weighted_anharmonic_linewidth_percent_of_frequency": 4.4, "cubic_forces_at_classical_thermal_displacements_percent_of_harmonic": 17, "four_phonon_percent_of_heat_carrying_phonons_scattering": 15, "tunnelling_percent_of_conductivity": 17}, "ground_state": {"method": "r²SCAN", "program": "dft", "energy_above_hull_meV_per_atom": 7, "magnetic_order": "none"}, "notes_on_the_results": {"notes": ["The conductivity would be 20% higher without four-phonon scattering, and unchanged in the relaxation-time approximation.", "Our own correction for the longest sound waves, which phono3py's mesh samples poorly, gives 9% of the conductivity.", "The grains' walls are taken to scatter every phonon. The conductivity in grains includes 0.37 W/(m K) of tunnelling, which was calculated again with the walls' scattering added to the modes' widths. The values by axis within one grain include tunnelling.", "Tunnelling isn't calculated again for the mean values without four-phonon scattering and with one isotope of each element, but is held at 0.37 W/(m K).", "By the fitted force constants, the lowest optical mode at Γ is 40 cm⁻¹, moving the atoms mostly perpendicular to c, with 100% of its kinetic energy on F; and the lowest mode of the waves that double the cell, at M, is 66 cm⁻¹, moving the atoms mostly perpendicular to c, with 92% of its kinetic energy on Ba. A mode can be low because its atoms are heavy, so these shares needn't show which atom is held most loosely.", "At 300 K its phonons are strongly damped. Heat then also shifts their frequencies, which is left out, and can change the value by a third or more.", "A separate calculation of its harmonic spectrum, by frozen waves, found no imaginary mode at its own wavevectors."]}, "run_times": {"this_property": ["Drawing of randomly displaced supercells: 1 s on 4 vCPUs (Intel Xeon).", "r²SCAN single point, 86 runs: from 10 s (27 atoms, 9 k-points) to 35 s (45 atoms, 9 k-points) on 4 vCPUs (AMD EPYC), summing to 25 min.", "r²SCAN single point, 18 runs (45 atoms, 12 k-points): 8 to 13 s each on 16 vCPUs (AMD EPYC), summing to 3.0 min.", "r²SCAN DFPT permittivity and Born charges with their ground state (9 atoms, 80 k-points, further k-points of its own for the field's response): 17 s on 4 vCPUs (AMD EPYC).", "phono3py and FourPhonon, phonon Boltzmann transport with three-phonon scattering and randomly sampled four-phonon processes, after a fit of force constants to given forces (9 atoms, 1,053 three-phonon q-points): 4.3 min on 16 vCPUs (AMD EPYC).", "Together these used 3.6 vCPU-hours."]}}